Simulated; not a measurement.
{"formula": "Sc4BiP3", "space_group": "P6_3/mmc", "property": "relaxed structure and formation energy", "method": {"name": "r²SCAN", "program": "dft", "known_error": "On compounds other than oxides and halides in our tests, it missed measured formation enthalpies by 0.06 eV per atom and volumes by 1.6% on average. Its competing phases and elements may have used any of our builds. Put on one zero, their energies agreed within 0.13 meV per atom in nine of ten, but about one magnetic run in fifty ended in another state."}, "notes": ["A learned potential took the relaxation's first steps, and DFT finished it. No distortion of lower symmetry was looked for, except any that an order of spins or orbitals brings, so the crystal may be unstable against one.", "The values with spin–orbit coupling rest on a further run, with no atom moved. All the others leave it out.", "The hull is built from a list of measured and predicted phases of these elements, in the same method. Most of those were relaxed by a learned potential and then loosely by DFT, which in a few left the potential's cell as it was.", "In our tests the cohesive energies of 22 transition metals missed by 0.4 eV per atom on average, and a compound carries its elements' errors in proportion.", "Without spin–orbit coupling, which lowers free atoms of Tl, Pb, Bi and Po, the cohesive energy is too high.", "The states at the Fermi level are averaged over about 0.1 eV.", "A label such as Sc1 counts that element's sites, in the structure's order.", "The formation energy is relative to hcp Sc (ferromagnetic in r²SCAN, unlike the real metal; the moments lower that metal by about 40 meV per Sc atom), rhombohedral Bi and black P (measured enthalpies usually start from red P or else from white P, which lies higher).", "Our list of phases has no other structure of this formula, so none was compared."], "values": {"formation_energy_eV_per_atom": -1.482, "energy_above_hull_meV_per_atom": 0, "cohesive_energy_eV_per_atom": 5.05, "band_gap_eV": 0.0, "states_at_fermi_level_per_eV_per_atom": 0.28, "unenhanced_sommerfeld_coefficient_mJ_per_K2_per_mol_of_atoms": 0.65, "density_g_per_cm3": 4.86, "volume_Å3_per_atom": 20.58, "magnetic_order": "none", "formation_energy_with_spin_orbit_eV_per_atom": -1.48, "band_gap_with_spin_orbit_eV": 0.0, "states_at_fermi_level_with_spin_orbit_per_eV_per_atom": 0.29, "dimensions_of_bonding": 3, "is_polar": false, "nearest_neighbours_Å": {"Sc–P": 2.6, "Sc–Bi": 3.05}, "neighbours": {"Sc1": "3 P at 2.60 Å, 3 Bi at 3.05 Å and 3 Sc at 3.69 Å", "Sc2": "6 P (3 at 2.65 and 3 at 2.70 Å) and 6 Sc (3 at 3.69 and 3 at 3.70 Å) [ScP₆ octahedron]", "Bi": "6 Sc at 3.05 Å [trigonal prism]", "P1": "6 Sc at 2.65 Å", "P2": "6 Sc (3 at 2.60 and 3 at 2.70 Å)"}, "shortest_distances_of_other_pairs_Å": {"Bi–Bi": 3.81}, "lowest_mixture_of_other_formulas": [{"formula": "ScP", "space_group": "Fm-3m", "share_of_atoms": 0.75, "formation_energy_eV_per_atom": -1.693, "structure_is_from": "the Materials Project"}, {"formula": "ScBi", "space_group": "P6_3/mmc", "share_of_atoms": 0.25, "formation_energy_eV_per_atom": -0.85, "structure_is_from": "our own calculations"}], "energy_above_that_mixture_meV_per_atom": 0}, "structure": {"cell": {"a": 3.81, "c": 26.196}, "sites": [["Sc", "4e", 0, 0, 0.1696], ["Sc", "4f", "1/3", "2/3", 0.0567], ["Bi", "2c", "1/3", "2/3", 0.25], ["P", "2a", 0, 0, 0], ["P", "4f", "1/3", "2/3", 0.6167]], "relaxed_in": "r²SCAN", "before_relaxation": {"source": "a guess, made by putting other elements into another crystal's structure, and relaxing or resizing it with learned potentials", "space_group": "P6_3/mmc", "cell": {"a": 3.821, "c": 26.103}, "sites": [["Sc", "4e", 0, 0, 0.1709], ["Sc", "4f", "1/3", "2/3", 0.0576], ["Bi", "2c", "1/3", "2/3", 0.25], ["P", "2a", 0, 0, 0], ["P", "4f", "1/3", "2/3", 0.6172]]}}, "notes_on_the_results": {"notes": ["Through its 3 P, Sc1 shares edges with 3 Sc, and corners with 9 Sc (Sc–P–Sc 94 to 177°). Through its 6 P, Sc2 shares edges with 12 Sc, and corners with 6 Sc (Sc–P–Sc 177 to 180°). That count leaves out Bi.", "The relaxed crystal is itself among the listed phases, one built by analogy with a form of Sc₄P₃Te.", "No lower state came from starting with parallel or opposed spins.", "Its electrons could fill whole bands, but these overlap the next by at least 1.32 eV."]}, "run_times": {"relaxation_and_ground_state": ["The learned potential PET-MAD, first guess at the structure, which DFT may not use (16 atoms): 17 s on 4 vCPUs (AMD EPYC).", "r²SCAN single point, 8 runs (16 atoms): from 14 s (162 k-points, light settings) to 32 s (162 k-points, spin-polarised, light settings) on 4 vCPUs (AMD EPYC), summing to 2.9 min.", "r²SCAN single point (32 atoms, 100 k-points, spin-polarised, light settings): 32 s on 16 vCPUs (AMD EPYC).", "r²SCAN relaxation, 2 runs (16 atoms): 13 s (200 k-points, 5 steps) and 17 s (338 k-points, 4 steps) on 16 vCPUs (AMD EPYC).", "r²SCAN single point with band energies (16 atoms, 200 k-points, bands at 90 k-points): 12 s on 16 vCPUs (AMD EPYC).", "r²SCAN single point with density of states (16 atoms, 128 k-points, 1,024-point k-mesh for the density of states): 13 s on 16 vCPUs (AMD EPYC).", "r²SCAN+SOC single point with density of states (16 atoms, 128 k-points, 1,024-point k-mesh for the density of states): 32 s on 16 vCPUs (AMD EPYC).", "Together these used 45 vCPU-minutes."]}}